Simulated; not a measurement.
{"formula": "K3CeTh2Se6", "space_group": "C2/m", "property": "relaxed structure and formation energy", "method": {"name": "r²SCAN+rVV10", "program": "our DFT code", "known_error": "On compounds with a large volume per atom in our tests, it missed measured formation enthalpies by 0.06 eV per atom and volumes by 1.7% on average. Its competing phases and elements may have used any of our builds. Put on one zero, their energies agreed within 0.13 meV per atom in nine of ten, but about one magnetic run in fifty ended in another state."}, "notes": ["A learned potential took the relaxation's first steps, and DFT finished it. No distortion of lower symmetry was looked for, except any that an order of spins or orbitals brings, so the crystal may be unstable against one.", "The values with spin–orbit coupling rest on a further run, with no atom moved and the spins started along c. All the others leave it out. In our tests on ThN and ThTe, the coupling raised the formation energy by 0.01 eV per atom in our DFT code, but by 0.06 and 0.03 in VASP.", "The hull is built from a list of measured and predicted phases of these elements, in the same method. Most of those were relaxed by a learned potential and then loosely by DFT, which in a few left the potential's cell as it was.", "In our tests the cohesive energies of Th to Cm missed by up to 1 eV per atom.", "The states at the Fermi level are averaged over about 0.1 eV.", "A label such as K1 counts that element's sites, in the structure's order.", "The formation energy is relative to bcc K, fcc Ce, fcc Th and trigonal Se.", "Our list of phases has no other structure of this formula, so none was compared.", "r²SCAN leaves the 4f electron of trivalent Ce at the Fermi level, which can make an insulator a metal. A partly filled 4f shell has several states in r²SCAN, and a calculation can end in one that is up to 0.1 eV per atom above the lowest.", "Thorium has no stable isotope, so this crystal is radioactive.", "r²SCAN+rVV10 can give a metal moments that are too large, or that the real one lacks, and can choose the wrong order.", "The moment on Ce is the spin alone, without the orbital moment, which opposes the spin and is usually larger."], "caution": "Some of these results are doubtful; see the notes after them.", "structure": {"cell": {"a": 7.39, "b": 12.795, "c": 8.038, "beta": 107.84}, "sites": [["K", "2a", 0, 0, 0], ["K", "4g", 0, 0.3356, 0], ["Ce", "2d", 0, 0.5, 0.5], ["Th", "4h", 0, 0.1673, 0.5], ["Se", "4i", 0.2324, 0, 0.7188], ["Se", "8j", 0.2438, 0.3301, 0.7202]], "relaxed_in": "r²SCAN+rVV10", "before_relaxation": {"source": "a calculated one from the Alexandria database", "space_group": "C2/m", "cell": {"a": 7.425, "b": 12.861, "c": 8.191, "beta": 107.58}, "sites": [["K", "2a", 0, 0, 0], ["K", "4g", 0, 0.3344, 0], ["Ce", "2d", 0, 0.5, 0.5], ["Th", "4h", 0, 0.1667, 0.5], ["Se", "4i", 0.2334, 0, 0.7154], ["Se", "8j", 0.2411, 0.3308, 0.7154]]}}, "values": {"formation_energy_eV_per_atom": -1.854, "energy_above_hull_meV_per_atom": 45, "cohesive_energy_eV_per_atom": 4.86, "band_gap_eV": 0.0, "states_at_fermi_level_per_eV_per_atom": 0.73, "unenhanced_sommerfeld_coefficient_mJ_per_K2_per_mol_of_atoms": 1.73, "density_g_per_cm3": 5.49, "volume_Å3_per_atom": 30.15, "magnetic_order": "antiferromagnetic", "kind_of_order_is_decided_in_this_method": false, "net_moment_μB_per_formula_unit": 0.0, "formation_energy_with_spin_orbit_eV_per_atom": -1.852, "band_gap_with_spin_orbit_eV": 0.0, "states_at_fermi_level_with_spin_orbit_per_eV_per_atom": 0.7, "dimensions_of_bonding": 3, "is_polar": false, "nearest_neighbours_Å": {"Th–Se": 2.96, "Ce–Se": 3.02, "K–Se": 3.23}, "neighbours": {"K1": "6 Se (2 at 3.23 and 4 at 3.28 Å) [KSe₆ octahedron, angles 81 to 99°]", "K2": "6 Se (2 at 3.24, 2 at 3.27 and 2 at 3.28 Å) [KSe₆ octahedron, angles 81 to 100°]", "Ce": "6 Se at 3.02 Å [CeSe₆ octahedron]", "Th": "6 Se at 2.96 Å [ThSe₆ octahedron]", "Se1": "2 Th at 2.96 Å, 1 Ce at 3.02 Å and 3 K (1 at 3.23 and 2 at 3.27 Å)", "Se2": "2 Th at 2.96 Å, 1 Ce at 3.02 Å and 3 K (1 at 3.24 and 2 at 3.28 Å)"}, "lowest_mixture_of_other_formulas": [{"formula": "KCeSe2", "space_group": "R-3m", "share_of_atoms": 0.333, "formation_energy_eV_per_atom": -2.028, "structure_is_by_analogy": true}, {"formula": "K2ThSe3", "space_group": "C2/m", "share_of_atoms": 0.333, "formation_energy_eV_per_atom": -1.852, "structure_is_from": "Alexandria"}, {"formula": "KTh2Se3", "space_group": "P6_3/mmc", "share_of_atoms": 0.333, "formation_energy_eV_per_atom": -1.817, "structure_is_by_analogy": true}], "energy_above_that_mixture_meV_per_atom": 45}, "notes_on_the_results": {"notes": ["Through its 6 Se, Ce shares edges with 6 Th. Through its 6 Se, Th shares edges with 3 Ce and 3 Th. That count leaves out K.", "The magnetic order is undecided, since the states that were compared may fill their orbitals differently."]}, "run_times": {"relaxation_and_ground_state": ["The learned potential PET-MAD, first guess at the structure, which DFT may not use (12 atoms): 10 s on 4 vCPUs (Intel Xeon).", "Our DFT code, r²SCAN+rVV10 single point (12 atoms, 3×3×3 k-mesh, spin-polarised): 3.7 min on 4 vCPUs (Intel Xeon).", "Our DFT code, r²SCAN+rVV10 single point, 8 runs (spin-polarised): from 2.1 min (12 atoms, 180 k-points, light settings) to 14 min (12 atoms, 294 k-points) on 16 vCPUs, summing to 50 min.", "Our DFT code, r²SCAN+rVV10 relaxation (12 atoms, 108 k-points, spin-polarised, 6 steps): 12 min on 16 vCPUs (Intel Xeon).", "Our DFT code, r²SCAN+rVV10 single point, 5 runs: from 9 s (12 atoms, 135 k-points, light settings) to 4.9 min (24 atoms, 90 k-points, spin-polarised, light settings) on 16 vCPUs, summing to 13 min.", "Our DFT code, r²SCAN+rVV10 relaxation (24 atoms, 72 k-points, spin-polarised, 4 steps): 2.3 min on 16 vCPUs (Intel Xeon).", "Our DFT code, r²SCAN+rVV10 single point with band energies (24 atoms, 144 k-points, bands at 202 k-points, spin-polarised): 8.1 min on 16 vCPUs (Intel Xeon).", "Our DFT code, r²SCAN+rVV10 single point with density of states (24 atoms, 32 k-points, 256-point k-mesh for the density of states, spin-polarised): 2.6 min on 16 vCPUs (Intel Xeon).", "Our DFT code, r²SCAN+rVV10+SOC single point with density of states (24 atoms, 32 k-points, 256-point k-mesh for the density of states): 6.4 min on 16 vCPUs (Intel Xeon).", "Together these used 25 vCPU-hours."]}}